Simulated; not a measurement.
{"formula": "YAs3S6", "space_group": "P2_1/m", "property": "band gap under pressure", "method": {"name": "r²SCAN+rVV10, from cells of slightly less and more volume with the shape and atoms relaxed, at 0 K", "program": "dft", "known_error": "In our tests of r²SCAN on nine mostly stiff crystals without moments, the gap's dE/d ln V was on average 1.0 eV from the measured one and its dE/dP 7 meV per GPa, though a soft crystal's error per GPa can be many times that."}, "notes": ["Its molecules, chains or layers are only weakly bound to one another, so the modulus, and any slope per GPa, is rough."], "caution": "Some of these results are doubtful; see the notes after them.", "structure": {"cell": {"a": 11.205, "b": 3.626, "c": 11.377, "beta": 104.48}, "sites": [["Y", "2e", 0.1861, 0.25, 0.0307], ["As", "2e", 0.3332, 0.25, 0.4391], ["As", "2e", 0.6077, 0.25, 0.1491], ["As", "2e", 0.9508, 0.25, 0.7087], ["S", "2e", 0.1268, 0.25, 0.4452], ["S", "2e", 0.2525, 0.25, 0.7938], ["S", "2e", 0.6105, 0.25, 0.425], ["S", "2e", 0.619, 0.25, 0.9531], ["S", "2e", 0.7759, 0.25, 0.7728], ["S", "2e", 0.9683, 0.25, 0.1145]], "relaxed_in": "r²SCAN+rVV10", "starting_structure": "a guess, made by putting other elements into a known structure and scaling its cell"}, "values": {"gap_slope_with_pressure_meV_per_GPa": 33.2, "gap_slope_with_log_volume_eV": -0.83, "least_direct_gap_slope_with_log_volume_eV": -1.07, "hydrostatic_bulk_modulus_GPa": 25.0}, "ground_state": {"method": "r²SCAN+rVV10", "program": "dft", "energy_above_hull_meV_per_atom": 43, "band_gap_eV": 0.84, "magnetic_order": "none"}, "notes_on_the_results": {"notes": ["With 2% less and more volume (steps of 0.02 in ln V), and the shape and atoms relaxed, the pressure changes by +0.55 and −0.45 GPa, which is a bulk modulus of 25.0 GPa. Each 1% of volume changes a by 0.30%, b by 0.06% and c by 0.61%, and the angles too.", "The r²SCAN+rVV10 gap changes by +16 meV when squeezed and by −18 meV when stretched, so dE/d ln V is −0.83 eV and dE/dP is 33.2 meV per GPa.", "The least direct gap changes by +22 meV when squeezed and by −21 meV when stretched, so its dE/d ln V is −1.07 eV and its dE/dP is 43.0 meV per GPa.", "Its elastic constants didn't settle whether the structure is mechanically stable, and these results are for it with its symmetry kept.", "A slope of under 1 eV in the volume is within the method's error, so even its sign is unsure.", "The remaining notes are on the crystal's structure and ground state.", "At its size, the gap in r²SCAN+rVV10 is typically 20 to 40% too narrow, by our tests, and can be under half the real one."]}, "run_times": {"this_property": ["r²SCAN+rVV10 relaxation in a fixed cell, 9 runs (20 atoms, 90 k-points): from 18 s (3 steps) to 48 s (7 steps) on 16 vCPUs, summing to 4.2 min.", "r²SCAN+rVV10 single point with band energies, 3 runs (20 atoms, 56 k-points): from 11 s (bands at 37 k-points) to 14 s (bands at 36 k-points) on 16 vCPUs, summing to 36 s.", "Together these used 76 vCPU-minutes."]}}